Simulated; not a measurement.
{"formula": "C15H19IN2O4S2", "space_group": "P1", "property": "orbital make-up of the electronic states", "method": {"name": "r²SCAN+rVV10, with Löwdin's projections of the states", "program": "our DFT code", "known_error": "In our tests on 61 crystals, our DFT code and VASP agreed within 0.05 eV on a centre and 1 point on a share nine times in ten, but another choice of orbitals often changes a share by 10 to 60% of itself, and typically moves a centre by 0.1 eV, or by 0.3 for an early metal's d and 0.7 for a metal's p."}, "notes": ["Our DFT code projects the states on free atoms' orbitals, made orthogonal by Löwdin's method, and our own script averages over energy, so counts and shares are approximate.", "A shell's centre is the mean energy of the middle 80% of its filled states, over all its element's atoms, and its marks are the means around their 10% and 90% points. Its count includes its share of the bonds, so a formally empty shell has one too.", "Energies are from the valence-band top, and states are counted down to −12 eV. A shell may have gaps between its marks, so its centre is a mean and needn't be a level. Weight in a distant band can pull a mark far out, and the centre too.", "The shares of the highest filled and the lowest empty state are means over any states that are degenerate with them. Those within 0.3 eV can differ, since a flatter band nearby can outweigh that state.", "The rest of the states lies in shells that aren't named, such as most elements' outer s, or in no orbital, as between the atoms.", "These states are calculated without spin–orbit coupling, which would split I 5p.", "The remaining notes are on the crystal's structure and ground state.", "In a crystal of molecules, the gap in r²SCAN+rVV10 was typically 35 to 45% narrower than by G₀W₀ in our tests.", "With spin–orbit coupling a gap in r²SCAN+rVV10 is usually too narrow, so it needn't be nearer the real one than the gap without."], "caution": "Some of these results are doubtful; see the notes after them.", "structure": {"cell": {"a": 7.135, "b": 7.66, "c": 8.617, "alpha": 80.37, "beta": 72.63, "gamma": 86.94}, "sites": [["C", "1a", 0, 0, 0], ["C", "1a", 0.0014, 0.9627, 0.2675], ["C", "1a", 0.0273, 0.476, 1.0008], ["C", "1a", 0.0358, 0.4359, 0.2836], ["C", "1a", 0.1219, 0.4163, 0.1186], ["C", "1a", 0.1428, 0.3755, 0.4083], ["C", "1a", 0.1691, 0.9069, 0.9921], ["C", "1a", 0.426, 0.2916, 0.6747], ["C", "1a", 0.6759, 0.0934, 0.7151], ["C", "1a", 0.713, 0.1132, 0.2103], ["C", "1a", 0.7532, 0.9743, 0.8427], ["C", "1a", 0.7541, 0.5773, 0.2104], ["C", "1a", 0.842, 0.5537, 0.0478], ["C", "1a", 0.8524, 0.5187, 0.3269], ["C", "1a", 0.9253, 0.0754, 0.8594], ["H", "1a", 0.0458, 0.0744, 0.7459], ["H", "1a", 0.0541, 0.3955, 0.531], ["H", "1a", 0.0969, 0.4664, 0.8724], ["H", "1a", 0.2786, 0.4511, 0.3775], ["H", "1a", 0.2667, 0.3567, 0.0816], ["H", "1a", 0.27, 0.8654, 0.8834], ["H", "1a", 0.1829, 0.2352, 0.4115], ["H", "1a", 0.2693, 0.2953, 0.7355], ["H", "1a", 0.4535, 0.2446, 0.5576], ["H", "1a", 0.4904, 0.4214, 0.6588], ["H", "1a", 0.5979, 0.013, 0.2484], ["H", "1a", 0.6101, 0.6381, 0.2472], ["H", "1a", 0.6354, 0.9512, 0.9585], ["H", "1a", 0.7067, 0.1778, 0.3148], ["H", "1a", 0.6952, 0.2102, 0.1081], ["H", "1a", 0.7853, 0.5376, 0.4537], ["H", "1a", 0.8813, 0.2137, 0.8658], ["H", "1a", 0.9562, 0.797, 0.7116], ["H", "1a", 0.9466, 0.9761, 0.3964], ["O", "1a", 0.5059, 0.1673, 0.7844], ["O", "1a", 0.519, 0.6541, 0.9797], ["O", "1a", 0.7659, 0.1215, 0.5702], ["O", "1a", 0.7715, 0.4914, 0.7853], ["N", "1a", 0.815, 0.8058, 0.7874], ["N", "1a", 0.9051, 0.0274, 0.1601], ["S", "1a", 0.2112, 0.8604, 0.1798], ["S", "1a", 0.7213, 0.6198, 0.8959], ["I", "1a", 0.3274, 0.809, 0.5542]], "relaxed_in": "r²SCAN+rVV10", "starting_structure": "a measured one from the Crystallography Open Database"}, "values": {"filled_shells": {"C 2p": {"electrons_per_atom": 2.8, "centre_eV": -5.46, "lower_mark_eV": -9.5, "upper_mark_eV": -1.8}, "H 1s": {"electrons_per_atom": 0.6, "centre_eV": -5.98, "lower_mark_eV": -9.9, "upper_mark_eV": -3.4}, "O 2p": {"electrons_per_atom": 4.6, "centre_eV": -4.28, "lower_mark_eV": -7.9, "upper_mark_eV": -2.2}, "N 2p": {"electrons_per_atom": 3.3, "centre_eV": -5.98, "lower_mark_eV": -10.5, "upper_mark_eV": -1.7}, "S 3p": {"electrons_per_atom": 2.5, "centre_eV": -5.43, "lower_mark_eV": -9.5, "upper_mark_eV": -2.6}, "I 5p": {"electrons_per_atom": 5.7, "centre_eV": -0.12, "lower_mark_eV": -0.3, "upper_mark_eV": 0.0}}, "shares_within_0.3_eV_of_the_valence_band_top_percent": {"I 5p": 92, "C 2p": 3, "N 2p": 1, "H 1s": 1, "O 2p": 1, "the rest": 2}, "shares_within_0.3_eV_of_the_conduction_band_bottom_percent": {"C 2p": 56, "S 3p": 21, "N 2p": 14, "H 1s": 2, "the rest": 6}, "shares_of_the_highest_filled_state_percent": {"I 5p": 92, "C 2p": 5, "O 2p": 1, "N 2p": 1, "the rest": 1}, "shares_of_the_lowest_empty_state_percent": {"C 2p": 57, "S 3p": 21, "N 2p": 14, "H 1s": 3, "the rest": 6}}, "ground_state": {"method": "r²SCAN+rVV10", "program": "our DFT code", "energy_above_hull_meV_per_atom": 216, "magnetic_order": "none"}, "notes_on_the_results": {"notes": ["What a shell has below the lowest energy that is counted, as in the 2s bands of N, O and F, is left out, so its count can be short. That limit may run through a band here, so the marks and centres of N 2p may depend on it."]}, "run_times": {"this_property": ["Our DFT code, r²SCAN+rVV10 single point with density of states (43 atoms, 48 k-points, 448-point k-mesh for the density of states): 2.9 min on 16 vCPUs (AMD EPYC)."]}}